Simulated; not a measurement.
{"formula": "Ba2Pt4InGe3", "space_group": "P-4m2", "property": "electric field gradients and quadrupole couplings", "method": {"name": "r²SCAN", "program": "dft", "known_error": "These runs use's own PAW data, which differ from the ground state's."}, "notes": ["The gradients are for atoms at rest. Vzz is the tensor's principal value of largest size. A coupling is the size of eQVzz/h, for the isotope's tabulated quadrupole moment Q (Stone, IAEA, INDC(NDS)-0833, 2021). A site's number counts its element's sites in the structure's order.", "Spin–orbit coupling is left out, which can move the gradients at and beside Pt and In. In our tests it moved some heavy elements' by next to nothing, and Bi's in Bi₂Se₃ by over half."], "caution": "Some of these results are doubtful; see the notes after them.", "structure": {"cell": {"a": 4.566, "c": 10.371}, "sites": [["Ba", "2g", 0, 0.5, 0.2457], ["Pt", "1a", 0, 0, 0], ["Pt", "1b", 0.5, 0.5, 0], ["Pt", "2g", 0, 0.5, 0.637], ["In", "1c", 0.5, 0.5, 0.5], ["Ge", "1d", 0, 0, 0.5], ["Ge", "2g", 0, 0.5, 0.8842]], "relaxed_in": "r²SCAN", "starting_structure": "a calculated one from the Alexandria database"}, "values": {"sites": {"Ba": {"Vzz_1e21_V_per_m2": 2.56, "asymmetry": 0.86, "isotope": "137Ba", "quadrupole_coupling_size_MHz": 14.6, "highest_NQR_line_MHz": 8.16}, "Pt1": {"Vzz_1e21_V_per_m2": 17.2, "asymmetry": 0.0, "Vzz_axis": "along c"}, "Pt2": {"Vzz_1e21_V_per_m2": 16.3, "asymmetry": 0.0, "Vzz_axis": "along c"}, "Pt3": {"Vzz_1e21_V_per_m2": 15.7, "asymmetry": 0.19, "Vzz_axis": "at right angles to c"}, "In": {"Vzz_1e21_V_per_m2": -0.54, "asymmetry": 0.0, "isotope": "115In", "quadrupole_coupling_size_MHz": 10.1, "highest_NQR_line_MHz": 1.69}, "Ge1": {"Vzz_1e21_V_per_m2": -5.34, "asymmetry": 0.0, "isotope": "73Ge", "quadrupole_coupling_size_MHz": 25.3, "highest_NQR_line_MHz": 4.22}, "Ge2": {"Vzz_1e21_V_per_m2": -2.9, "asymmetry": 0.18, "isotope": "73Ge", "quadrupole_coupling_size_MHz": 13.7, "highest_NQR_line_MHz": 2.28}}}, "ground_state": {"method": "r²SCAN", "program": "dft", "energy_above_hull_meV_per_atom": 67, "magnetic_order": "none"}, "notes_on_the_results": {"notes": ["By Löwdin's projections in the DFT code, Pt1's d orbitals hold 9.04 electrons, and dxy + dx²−y² − (dxz + dyz)/2 − dz² is −0.08, with z along the axis of Vzz; Pt2's d orbitals hold 9.03 electrons, and dxy + dx²−y² − (dxz + dyz)/2 − dz² is −0.07, with z along the axis of Vzz; Pt3's d orbitals hold 9.05 electrons, and dxy + dx²−y² − (dxz + dyz)/2 − dz² is 0.00, with z along the axis of Vzz. These counts move charge from anions to cations, so they compare only between sites with like neighbours, and to about 0.03 electron. A positive imbalance makes Vzz more positive, but uneven p orbitals, which aren't counted, often outweigh it.", "The gradient at Pt1, Pt2 and Pt3 is what is left of large parts that cancel.", "At Ba, In, Ge1 and Ge2, a coarser mesh of k-points may change the gradient by up to a quarter, or by 0.04 × 10²¹ V/m² where it is small.", "We haven't compared a gradient at Pt1, Pt2 and Pt3 with measurement, so the known error doesn't cover it.", "Where the asymmetry is near 1, Vzz's sign and axis say little."]}, "run_times": {"this_property": ["r²SCAN single point with electric field gradients (10 atoms, 1,800 k-points): 2.5 min on 4 vCPUs (Intel Xeon).", "r²SCAN single point with electric field gradients on a coarser k-mesh as a check (10 atoms, 864 k-points): 63 s on 4 vCPUs (Intel Xeon).", "r²SCAN single point (10 atoms, 432 k-points): 39 s on 4 vCPUs (AMD EPYC).", "Together these used 17 vCPU-minutes."]}}